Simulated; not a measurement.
{"formula": "PtRhF6", "space_group": "P-1", "property": "dielectric response", "method": {"name": "r²SCAN finite displacements for the vibrations and the Born charges, by forces and Berry phases, and HSE06 perturbation theory for the electronic permittivity, at 0 K, in its magnetic order", "program": "dft", "known_error": "In our tests of this method on magnetic insulators in which HSE06 gave a value, most of them with a U, the electronic permittivity was typically 5% from the measured one (12 crystals, whose mean errors reached 10%), and the static one typically 7% (15, many measured at room temperature, whose mean errors reached 21%), but no tested crystal had a moment on a 4d or 5d metal."}, "notes": ["Perturbation theory here doesn't take r²SCAN with spin, so the electronic permittivity is HSE06's, on the same structure.", "The indices and the reflectance, at normal incidence, hold well below the gap and above the vibrations, and the polarisability is by Clausius and Mossotti's relation. A single permittivity is a mean over directions, and the single index and the reflectance follow from the mean electronic permittivity. The principal indices are listed lowest first, and the birefringence is their spread.", "Tensors have x along a and y in the plane of a and b, and a Born tensor is that of the atom at its site's listed position, with a row for each direction of the field. An element's sites are numbered in the structure's order.", "The listed frequencies are harmonic, at Γ and transverse, with each degenerate set given once. Stability away from Γ wasn't calculated.", "The values leave out spin–orbit coupling.", "The remaining notes are on the crystal's structure and ground state.", "The magnetic orders were compared without spin–orbit coupling, which is strong on Pt, and can change which is lowest.", "r²SCAN can choose the wrong magnetic order, or give one to a crystal that really has none."], "caution": "Some of these results are doubtful; see the notes after them.", "values": {"static_permittivity": 5.6, "electronic_permittivity": 3.86, "ionic_permittivity": 1.73, "refractive_index": 1.96, "principal_refractive_indices": [1.907, 1.92, 2.064], "birefringence": 0.156, "reflectance_below_the_gap": 0.106, "electronic_polarisability_Å3_per_formula_unit": 11.6, "static_permittivity_tensor": [[4.82, 0.21, -0.13], [0.21, 5.9, -0.95], [-0.13, -0.95, 6.07]], "electronic_permittivity_tensor": [[3.64, 0.01, -0.01], [0.01, 3.84, -0.26], [-0.01, -0.26, 4.1]], "born_charges_e": [{"site": "Pt", "mean": 3.25, "tensor": [[3.1, 0.62, 0.02], [-0.01, 3.1, -0.14], [-0.44, -0.08, 3.54]]}, {"site": "Rh", "mean": 2.54, "tensor": [[2.39, -0.91, 0.03], [1.5, 2.45, -0.18], [-0.38, -0.18, 2.77]]}, {"site": "F1", "mean": -0.91, "tensor": [[-1.17, -0.37, -0.88], [-0.5, -0.53, -0.5], [-0.89, -0.35, -1.04]]}, {"site": "F2", "mean": -0.89, "tensor": [[-1.11, 0.56, 0.87], [0.4, -0.55, -0.37], [0.8, -0.51, -1.0]]}, {"site": "F3", "mean": -1.09, "tensor": [[-0.47, -0.04, -0.01], [-0.65, -1.7, 1.03], [0.5, 1.0, -1.11]]}], "infrared_active_frequencies_cm-1": [166, 184, 203, 221, 225, 251, 334, 444, 454, 513, 541, 547], "permittivity_that_each_adds": [0.1, 0.34, 0.04, 0.0, 0.0, 0.01, 0.04, 0.01, 0.02, 0.48, 0.34, 0.35], "other_optical_frequencies_cm-1": [139, 167, 216, 250, 331, 338, 491, 497, 537], "highest_polar_longitudinal_frequency_cm-1": 622}, "structure": {"cell": {"a": 4.894, "b": 4.965, "c": 5.338, "alpha": 65.05, "beta": 89.81, "gamma": 60.94}, "sites": [["Pt", "1a", 0, 0, 0], ["Rh", "1f", 0.5, 0, 0.5], ["F", "2i", 0.0896, 0.165, 0.2525], ["F", "2i", 0.2473, 0.1705, 0.7502], ["F", "2i", 0.4338, 0.4654, 0.2641]], "relaxed_in": "r²SCAN", "starting_structure": "a calculated one from the Alexandria database"}, "ground_state": {"method": "r²SCAN", "program": "dft", "energy_above_hull_meV_per_atom": 36, "magnetic_order": "antiferromagnetic", "kind_of_order_is_decided_in_this_method": false}, "notes_on_the_results": {"notes": ["Of the 1.73 that the ions add to the mean permittivity, 0.48 comes from the vibration at 513 cm⁻¹ (kinetic energy 70% F and 30% Rh), 0.35 from that at 547 cm⁻¹ (85% F) and 0.34 from that at 184 cm⁻¹ (38% Pt, 33% Rh and 29% F). The lowest vibration that adds 0.1 or more is at 166 cm⁻¹ (70% F and 23% Pt), and adds 0.10. The polar vibrations' mean frequency, weighted by what each adds and taken over inverse squares, is 297 cm⁻¹.", "The lowest optical vibration's kinetic energy is 100% F, and the highest one's 85% F.", "Where the gap without exact exchange is narrow or closed, as it is here, HSE06's electronic permittivity can be far off.", "The structure's symmetry forbids piezoelectricity.", "For comparison, the crystal was relaxed again and calculated wholly in PBEsol, with a U of 2.5 eV on Pt. Its volume there is 0.2% larger. Its gap on the k-mesh is then 0.53 eV. That gives a mean electronic permittivity of 7.33 and a static one of 9.00, with the lowest vibration at 135 cm⁻¹. That relaxation, and any run in PBEsol with phonons or Berry phases, count in this record's times, but not in its values.", "The remaining notes are on the crystal's structure and ground state.", "The crystal's relaxation began in space group R-3 with 8 atoms in the primitive cell, and didn't keep that symmetry.", "The magnetic order is undecided, since the states that were compared may fill their orbitals differently.", "Against the structure on which the magnetic orders were first compared, the lowest one's relaxation strains the crystal by up to 3.7% and shifts atoms by up to 0.12 Å.", "Without a U, the gap in r²SCAN of a compound with moments on an open d shell can be several times too narrow."]}, "run_times": {"this_property": ["r²SCAN finite-difference Γ-point phonons with their ground state (32 atoms, 100 k-points, spin-polarised): 27 min on 16 vCPUs (AMD EPYC).", "r²SCAN single point with Berry-phase polarisation, 49 runs (32 atoms, 168 k-points, spin-polarised): 75 s to 5.2 min each on 16 vCPUs, summing to 2.4 h.", "HSE06 single point (32 atoms, 24 k-points, spin-polarised): 89 s on 16 vCPUs (AMD EPYC).", "HSE06 DFPT permittivity and Born charges with their ground state (32 atoms, 24 k-points, further k-points of its own for the field's response, spin-polarised): 53 min on 32 vCPUs (Intel Xeon).", "PBEsol+U single point, 4 runs (32 atoms, spin-polarised): from 10 s (24 k-points) to 33 s (128 k-points) on 16 vCPUs (AMD EPYC), summing to 78 s.", "PBEsol+U search for the lowest filling of the orbitals (32 atoms, 9 k-points, spin-polarised, light settings): 12 s on 4 vCPUs (AMD EPYC).", "PBEsol+U relaxation (32 atoms, 48 k-points, spin-polarised, 9 steps): 39 s on 16 vCPUs (AMD EPYC).", "PBEsol+U single point with band energies, 2 runs (32 atoms, 100 k-points, spin-polarised): 51 s (bands at 45 k-points) and 76 s (bands at 186 k-points) on 16 vCPUs (AMD EPYC).", "PBEsol+U DFPT Γ-point phonons, permittivity and Born charges with their ground state (32 atoms, 100 k-points, further k-points of its own for the field's response, spin-polarised): 14 min on 16 vCPUs (AMD EPYC).", "Together these used 79 vCPU-hours."]}}